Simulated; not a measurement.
{"film": "amorphous In–Ga oxide (In:Ga = 3:1)", "defect": "one added H", "method": "Plane-wave PAW DFT in VASP 6.6.1, with the potentials In_d, Ga_d_GW, Zn, O and H, at 450 eV, in a periodic amorphous cell of about 72 metal atoms, made self-consistent at the one k-point (¼, ¼, ¼). Each run begins with a rough one in PBEsol, which in a charged cell gives a BRMIX warning, as it starts from neutral atoms. Every run is a single point at a structure that r²SCAN relaxed in our DFT code, in a cell that a learned potential had quenched. A defect's structure is a minimum from a search about one site. It needn't be the lowest there, nor its charge the stable one. The cell has one defect for about 100 O, and a uniform background cancels any charge. Its O are matched to the perfect film's by the least movement, which also names any vacant site, and a distance from the defect is from the nearest of that site and its H. The O K edge is the absorption of X-rays by one O's 1s electron, in the dipole approximation, as the mean of three polarisations. The cell is made self-consistent, without spin, with a whole 1s electron or half of one taken from that O and from the cell, in the meta-GGA r²SCAN or LAK. With that density held, the empty levels are found at four special k-points. A line's energy is its level, plus the cost in total energy of the whole hole in the same functional, plus one constant for each method, which puts crystalline ZnO's highest peak at 537.6 eV, the median of seven published spectra, which span 1.1 eV. Lines are Gaussians, 1 eV wide at half height, and there are no vibrations or excitations of a second electron. Everything is for 528 to 548 eV. The edge is where the cross-section first reaches 0.25 Mb, the mean energy is weighted by it, and a peak is a maximum that stands out by 3% of the highest. An initial-state shift is the depth of r²SCAN's 1s level with no hole, less the mean in the perfect cell. For that, the levels of the half of the atoms that lie furthest from the defect are aligned with the perfect cell's. The O is the hydroxyl's, or at a vacancy the one within 4 Å whose level the vacancy changes most, up or down. It's compared with the O at the same site of the perfect film. A film's spectrum would be the mean over all its O. The initial-state shifts aren't corrected for the charged defect's periodic images or background. In, Ga and Zn count as bonded to O within 2.65, 2.35 and 2.5 Å, and to H within 2.45, 2.2 and 2.25, and H to O within 1.3.", "film's_making": "The film is modelled by 8 cubic, periodic and stoichiometric cells of 180 atoms, with no surface and no hydrogen of their own. A learned potential cooled each from a melt, at 10 K/ps from 1,900 to 700 K, at no pressure. r²SCAN relaxed the cells to zero pressure, though a cube keeps a shear stress of about 1 GPa, and aged them: it put a vacancy (neutral, and +2) or a proton at each O, or a hydride beside each metal atom, relaxed, undid that and relaxed again, and kept any form that was over 0.04 eV lower with no O–O or metal–metal bond. A wider search can still find lower ones. A sputtered or ALD film isn't made so, and its structure may differ.", "known_errors": "At three sites in r²SCAN with a whole hole, a 3×3×3 mesh in place of the four k-points changed the cross-section by 1% on average, and moved the edge and peaks by at most 0.1 eV, though a faint peak can come or go. No larger cell was tried, and no second code has repeated a spectrum.", "lab_check": "Six measured peaks of crystalline β-Ga₂O₃, In₂O₃ and Mg(OH)₂ were compared with our nearest ones. On the scale that we had fixed beforehand, from the highest peaks of ZnO and MgO, r²SCAN's with a whole hole were 1.0 eV off on average, or 30% of the peaks' spacing, which misses our bar of 15%. That matched different peaks of MgO, so after seeing the spectra we set the scale here on ZnO alone. On it the miss is 0.5 eV (15%) with a whole hole in either functional, which is no fresh test. Half a hole does as well on the oxides, but gives no separate first peak in the hydroxide. The heights weren't checked, and we found no measured spectrum of a film like these or of a defect.", "series": "O K edges: added H atoms in amorphous In–Ga oxide (In:Ga = 3:1)", "cell": {"name": "cell 7, site 162", "atoms_with_no_defect": "In54 Ga18 O108", "side_Å": 13.26, "film's_density_g/cm³": 6.51}, "charge": "+1", "hydrogen_is": "a hydroxyl", "atoms_within_4_Å_of_the_defect_or_described_below,_by_their_numbers_in_this_cell,_xyz_in_Å": "H 180: 0.00 0.00 0.00; O 165: -0.83 0.39 -0.34; O 141: 1.37 -0.37 1.24; Ga 58: -2.28 -0.91 0.14; In 52: -0.21 1.08 -2.27; O 175: 1.80 1.27 -1.28; O 108: -1.09 -2.31 0.57; O 95: 1.22 -1.74 -1.54; Ga 57: 1.78 1.38 1.44; In 48: -0.12 -1.41 2.30; O 89: 0.74 2.73 0.78; Ga 66: 2.47 -0.39 -1.65; O 162: -2.26 -0.51 2.15; Ga 64: -1.07 2.92 0.63; O 125: -2.69 -1.49 -1.66; O 173: -1.65 2.94 -1.09; In 53: -0.24 -3.41 -1.01; In 39: 2.89 -1.87 0.98; O 130: -3.67 0.50 -0.14; O 77: -2.30 2.39 1.88; O 169: -0.27 -0.57 -3.84; O 76: 1.44 -2.96 2.17; O 139: -0.09 0.11 3.97; O 121: 3.88 -0.73 -0.55", "about_this_form": ["The film doesn't go back once this defect is undone, so its changes include a lasting rearrangement."], "O": "atom 165", "is": "a hydroxyl's O", "neighbours_(and_how_many_O_each_metal_has)": "Ga at 2.00 Å (6 O), In at 2.14 Å (6 O); H at 0.979 Å", "from_the_defect_Å": 0.98, "in_the_perfect_film": "Ga at 1.90 Å (4 O), Ga at 1.96 Å (6 O), In at 2.08 Å (5 O)", "moved_from_there_Å": 0.41, "initial-state_shift_in_r²SCAN_eV": 0.68, "of_which_the_change_from_the_perfect_film_eV": 0.83, "absorption_in_the_perfect_film": {"cross-section_in_Mb_at_every_0.5_eV_from_528_eV": {"r²SCAN, whole hole": "0.00 0.00 0.00 0.00 0.01 0.03 0.12 0.27 0.39 0.43 0.44 0.51 0.64 0.76 0.79 0.68 0.60 0.65 0.68 0.76 0.85 1.03 1.26 1.28 1.05 0.81 0.57 0.39 0.34 0.33 0.33 0.31 0.26 0.23 0.22 0.24 0.25 0.26 0.28 0.30 0.30", "r²SCAN, half a hole": "0.00 0.00 0.00 0.01 0.02 0.06 0.15 0.29 0.44 0.50 0.50 0.50 0.52 0.65 0.75 0.65 0.63 0.66 0.71 0.73 0.81 1.02 1.37 1.67 1.60 1.24 0.84 0.60 0.52 0.49 0.45 0.39 0.32 0.29 0.28 0.29 0.30 0.32 0.33 0.33 0.33", "LAK, whole hole": "0.00 0.00 0.00 0.00 0.01 0.05 0.15 0.29 0.37 0.39 0.41 0.48 0.61 0.73 0.76 0.66 0.59 0.65 0.69 0.77 0.82 0.96 1.19 1.24 1.04 0.79 0.57 0.39 0.33 0.33 0.33 0.30 0.26 0.23 0.22 0.23 0.25 0.26 0.28 0.30 0.30"}, "peaks_in_eV_(and_Mb)": {"r²SCAN, whole hole": "534.8 (0.80), 539.2 (1.31)", "r²SCAN, half a hole": "534.9 (0.75), 539.6 (1.69)", "LAK, whole hole": "534.8 (0.77), 539.3 (1.25)"}, "edge_eV": {"r²SCAN, whole hole": 531.44, "r²SCAN, half a hole": 531.36, "LAK, whole hole": 531.35}, "mean_energy_eV": {"r²SCAN, whole hole": 538.55, "r²SCAN, half a hole": 538.91, "LAK, whole hole": 538.56}}, "absorption_with_the_defect": {"cross-section_in_Mb_at_every_0.5_eV_from_528_eV": {"r²SCAN, whole hole": "0.00 0.00 0.00 0.00 0.00 0.00 0.00 0.01 0.03 0.12 0.24 0.34 0.41 0.44 0.52 0.63 0.80 0.97 1.13 1.35 1.27 1.02 0.95 1.08 1.29 1.20 0.87 0.60 0.43 0.35 0.34 0.36 0.35 0.30 0.26 0.21 0.20 0.23 0.25 0.28 0.32", "r²SCAN, half a hole": "0.00 0.00 0.00 0.00 0.00 0.00 0.00 0.02 0.06 0.14 0.26 0.37 0.42 0.43 0.43 0.47 0.60 0.62 0.58 0.71 0.83 0.93 1.11 1.43 1.80 1.93 1.61 1.07 0.69 0.53 0.50 0.51 0.47 0.40 0.31 0.26 0.27 0.29 0.30 0.35 0.38", "LAK, whole hole": "0.00 0.00 0.00 0.00 0.00 0.00 0.00 0.00 0.03 0.10 0.22 0.32 0.40 0.44 0.52 0.65 0.82 1.01 1.16 1.31 1.26 1.02 0.89 0.93 1.13 1.19 0.95 0.66 0.46 0.36 0.33 0.35 0.35 0.31 0.27 0.23 0.19 0.21 0.24 0.26 0.30"}, "peaks_in_eV_(and_Mb)": {"r²SCAN, whole hole": "537.6 (1.37), 540.1 (1.31)", "r²SCAN, half a hole": "540.4 (1.94)", "LAK, whole hole": "537.6 (1.33), 540.3 (1.21)"}, "edge_eV": {"r²SCAN, whole hole": 533.04, "r²SCAN, half a hole": 532.98, "LAK, whole hole": 533.15}, "mean_energy_eV": {"r²SCAN, whole hole": 539.21, "r²SCAN, half a hole": 539.94, "LAK, whole hole": 539.23}}, "change_from_the_perfect_film_eV": {"edge": {"r²SCAN, whole hole": 1.59, "r²SCAN, half a hole": 1.62, "LAK, whole hole": 1.81}, "mean energy": {"r²SCAN, whole hole": 0.67, "r²SCAN, half a hole": 1.02, "LAK, whole hole": 0.67}}, "run_times": ["r²SCAN ground state, with core levels and field gradients, in VASP, 2 runs (180 to 181 atoms): 626 to 654 s each on 16 vCPUs (AMD EPYC, Intel Xeon).", "r²SCAN single point with a core hole, and its absorption at that density, in VASP, 2 runs (180 to 181 atoms): 1,891 to 3,254 s each on 16 vCPUs (AMD EPYC).", "r²SCAN single point with half a core hole, and its absorption at that density, in VASP, 2 runs (180 to 181 atoms): 2,403 to 3,639 s each on 16 vCPUs (AMD EPYC, Intel Xeon).", "LAK single point with a core hole, and its absorption at that density, in VASP, 2 runs (180 to 181 atoms): 1,944 to 3,087 s each on 16 vCPUs (AMD EPYC).", "LAK ground state, with core levels and field gradients, in VASP, 2 runs (180 to 181 atoms): 831 to 892 s each on 16 vCPUs (AMD EPYC, Intel Xeon)."]}